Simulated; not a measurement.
{"formula": "Ni3CuGa2", "space_group": "P4/mmm", "property": "electric field gradients and quadrupole couplings", "method": {"name": "r²SCAN", "program": "our DFT code", "known_error": "In our tests on 74 crystals, 83 quadrupole couplings of various elements lay typically 10% from the measured ones, and within 25% four times in five, though small ones can be far off."}, "notes": ["The gradients are for atoms at rest. Vzz is the tensor's principal value of largest size. A coupling is the size of eQVzz/h, for the isotope's tabulated quadrupole moment Q (Stone, IAEA, INDC(NDS)-0833, 2021). A site's number counts its element's sites in the structure's order."], "caution": "Some of these results are doubtful; see the notes after them.", "structure": {"cell": {"a": 2.94, "c": 8.03}, "sites": [["Ni", "1a", 0, 0, 0], ["Ni", "2g", 0, 0, 0.3336], ["Cu", "1d", 0.5, 0.5, 0.5], ["Ga", "2h", 0.5, 0.5, 0.1752]], "relaxed_in": "r²SCAN", "starting_structure": "a calculated one from the Alexandria database"}, "values": {"sites": {"Ni1": {"Vzz_1e21_V_per_m2": -0.93, "asymmetry": 0.0, "isotope": "61Ni", "quadrupole_coupling_size_MHz": 3.66, "highest_NQR_line_MHz": 1.83}, "Ni2": {"Vzz_1e21_V_per_m2": 0.15, "asymmetry": 0.0, "isotope": "61Ni", "quadrupole_coupling_size_MHz": 0.594, "highest_NQR_line_MHz": 0.297}, "Cu": {"Vzz_1e21_V_per_m2": 1.48, "asymmetry": 0.0, "Vzz_axis": "along c (towards a neighbouring Ga)", "isotope": "63Cu", "quadrupole_coupling_size_MHz": 7.88, "highest_NQR_line_MHz": 3.94}, "Ga": {"Vzz_1e21_V_per_m2": -0.27, "asymmetry": 0.0, "isotope": "69Ga", "quadrupole_coupling_size_MHz": 1.12, "highest_NQR_line_MHz": 0.562}}}, "ground_state": {"method": "r²SCAN", "program": "our DFT code", "energy_above_hull_meV_per_atom": 52, "magnetic_order": "none"}, "notes_on_the_results": {"notes": ["By Löwdin's projections, Cu's d orbitals hold 9.74 electrons, and dxy + dx²−y² − (dxz + dyz)/2 − dz² is +0.03, with z along the axis of Vzz. These counts move charge from anions to cations, so they compare only between sites with like neighbours, and to about 0.03 electron. A positive imbalance makes Vzz more positive, but uneven p orbitals, which aren't counted, often outweigh it.", "The gradient at Ni1 and Ni2 is less sure than the known error says. In our repeats of gradients over 0.3 × 10²¹ V/m² that passed our other checks, our DFT code's and VASP's sizes differed by over a quarter at 17 of 48 sites of Ni and 12 of 44 of Ir, against 4% of all others.", "At Ni1, Ni2 and Ga, a coarser mesh of k-points may change the gradient by up to a quarter, or by 0.04 × 10²¹ V/m² where it is small.", "The remaining notes are on the crystal's structure and ground state.", "Another structure of this formula, one from Alexandria in space group P-3m1, lies 30 meV per atom below the crystal."]}, "run_times": {"this_property": ["Our DFT code, r²SCAN single point with electric field gradients (6 atoms, 5,488 k-points): 13 s on 16 vCPUs (Intel Xeon).", "Our DFT code, r²SCAN single point with electric field gradients (6 atoms, 2,700 k-points): 55 s on 4 vCPUs (Intel Xeon).", "Our DFT code, r²SCAN single point (6 atoms, 1,200 k-points): 52 s on 4 vCPUs (Intel Xeon).", "Together these used 11 vCPU-minutes."]}}